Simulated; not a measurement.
{"formula": "BaYMgNbO6", "space_group": "P1", "property": "large polarons", "method": {"name": "r²SCAN, by Fröhlich's model and Feynman's solution of it, from the band masses, the Born charges and the vibrations at Γ", "program": "dft", "known_error": "In our tests on six simple semiconductors and halides, the electrons' coupling lay within 20% of the value that follows from measurements in five (listed by Devreese, arXiv:cond-mat/0004497) and was half of it in CuCl (whose measured phonon we took from memory), and holes, edges of d or f bands and compounds of Pb, Bi or Po weren't tested."}, "notes": ["Masses are in electron masses, at the polar phonons' energy from each band edge, and α is the Fröhlich coupling. The model leaves out short-range forces, which can trap a carrier whatever its α.", "Here k is in the reciprocal vectors of the cell that is given.", "The remaining notes are on the crystal's structure and ground state.", "In a wide-gap oxide of Ti, V, Nb, Ta, Mo or W, the gap in r²SCAN is typically 0 to 15% below the measured edge of absorption, by our tests."], "structure": {"cell": {"a": 5.632, "b": 5.629, "c": 5.639, "alpha": 90.72, "beta": 118.94, "gamma": 119.8}, "sites": [["Ba", "1a", 0, 0, 0], ["Y", "1a", 0.003, 0.5294, 0.4745], ["Mg", "1a", 0.5039, 0.2551, 0.7528], ["Nb", "1a", 0.5042, 0.7502, 0.2547], ["O", "1a", 0.0132, 0.5259, 0.0676], ["O", "1a", 0.4436, 0.901, 0.9331], ["O", "1a", 0.4495, 0.5404, 0.5339], ["O", "1a", 0.5078, 0.4574, 0.0699], ["O", "1a", 0.6213, 0.1138, 0.4898], ["O", "1a", 0.9969, 0.9389, 0.4874]], "relaxed_in": "r²SCAN", "starting_structure": "a calculated one from the Alexandria database"}, "values": {"electron_frohlich_coupling": null, "electron_polaron_binding_meV": null, "electron_polaron_mass_m_e": null, "hole_frohlich_coupling": 4.76, "hole_polaron_binding_meV": 372, "hole_polaron_mass_m_e": null, "mean_longitudinal_polar_phonon_meV": 73}, "ground_state": {"method": "r²SCAN", "program": "dft", "energy_above_hull_meV_per_atom": 87, "magnetic_order": "none"}, "notes_on_the_results": {"notes": ["ε∞ is 4.31 and ε₀ is 20.5, and 1/ε∞ − 1/ε₀, as a mean over directions, is 0.183. The longitudinal polar modes that screen most lie between 55 and 86 meV.", "Electrons, at the zone-boundary point k = (0.5, 0, −0.5): the conductivity mass is 2.7, and α uses ⟨√m⟩² = 3.3. Summed over the polar modes, α is 4.53, and with a mean phonon of 73 meV the length √(ħ/2mω) is 4.0 Å. The polaron is bound by 353 meV, and its mass is 13. With the band's anisotropy, the coupling adds to the polaron's mass, to first order, as α = 6.42 would in a round band. By direction and band, the masses run from about 0.94 to 12 or more, so one mass stands for them only roughly. The polaron's mass is unsure, since at so strong a coupling it rises steeply with any error in α, and the carrier may trap itself. Many carriers would lie further from the edge than the band was followed, so the conductivity mass and the polaron's mass are rough. None of these numbers for the electrons counts as a value, since in r²SCAN another valley at the zone-boundary point k = (0, 0.5, 0), or a flat stretch of the band, lies within 0.05 eV of their edge, and the model leaves that out.", "Holes, at Γ: the conductivity mass is 3.8, and α uses ⟨√m⟩² = 3.6. Summed over the polar modes, α is 4.76, and with a mean phonon of 73 meV the length √(ħ/2mω) is 3.8 Å. The polaron is bound by 372 meV, and its mass is 19. With the band's anisotropy, the coupling adds to the polaron's mass, to first order, as α = 6.37 would in a round band. By direction and band, the masses run from about 0.76 to 11 or more, so one mass stands for them only roughly. The polaron's mass counts as no value, since at so strong a coupling it rises steeply with any error in α, and the carrier may trap itself. Many carriers would lie further from the edge than the band was followed, so the conductivity mass and the polaron's mass are rough. Another valley at the zone-boundary point k = (−0.5, 0.5, 0.5), 0.08 eV further from the gap, is left out.", "Each band within 0.12 eV of an edge is calculated out to 0.4 Å⁻¹ from it, and interpolated smoothly between the calculated directions. The conductivity mass is from the carriers' mean squared speed in those bands, by Boltzmann's weights. Their kT is set to two fifths of the phonons' energy, so that a parabolic band's current would be carried at that energy.", "For the coupling and the range of masses, a band is taken as a parabola in each direction, which understates α and the polaron's mass where it flattens further out. Where it doesn't reach the phonons' energy, the parabola is fitted where it comes nearest to that, and is rough. In the coupling, a split-off band counts by its Boltzmann factor at 300 K, or is left out if it's over 0.04 eV away and flat in some direction. A polaron's mass is the conductivity mass times the factor that Feynman's whole solution gives for the ellipsoid that best fits its band."]}, "run_times": {"this_property": ["r²SCAN DFPT Γ-point phonons, permittivity and Born charges with their ground state (10 atoms, 4×4×4 k-mesh, further k-points of its own for the field's response): 26 s on 16 vCPUs (Intel Xeon).", "r²SCAN single point with band energies, 2 runs (10 atoms, 4×4×4 k-mesh, bands at 189 k-points): 5 to 20 s each on 16 vCPUs.", "r²SCAN single point with band energies, 6 runs (10 atoms, 4×4×4 k-mesh): from 17 s (bands at 7 k-points) to 26 s (bands at 36 k-points) on 4 vCPUs (Intel Xeon), summing to 2.1 min.", "r²SCAN single point with band energies, 7 runs (10 atoms, 4×4×4 k-mesh, bands at 15 k-points): 9 to 28 s each on 4 vCPUs (Intel Xeon), summing to 2.1 min.", "Together these used 31 vCPU-minutes."]}}